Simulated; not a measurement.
{"title": "First ligand exchange, on hydroxylated monoclinic ZrO₂(-111), with 2.3 terminal OH, 2.3 bridging OH and 2.3 H₂O per nm²: Hf(NMe₂)₄ binds at O–H and loses NMe₂ as HNMe₂", "sort": "first ligand exchange", "process": "Steps of this sort occur in a precursor's half-cycle of atomic layer deposition. These molecules and this surface are one of many combinations that were calculated for comparison, and need not be a working process.", "equation": "O–H* + Hf(NMe₂)₄ → O–Hf(NMe₂)₃* + HNMe₂", "notation": "A star marks what is bound to the surface. NMe₂ is dimethylamido.", "surface": "hydroxylated monoclinic ZrO₂(-111), with 2.3 terminal OH, 2.3 bridging OH and 2.3 H₂O per nm²", "molecules": ["Hf(NMe₂)₄, tetrakis(dimethylamido)hafnium (TDMAH)", "HNMe₂, dimethylamine"], "series": [{"series": "on several surfaces: Hf(NMe₂)₄ binds at X–H and loses NMe₂ as HNMe₂", "what_changes": "the surface", "here": "hydroxylated monoclinic ZrO₂(-111), with 2.3 terminal OH, 2.3 bridging OH and 2.3 H₂O per nm²"}, {"series": "on hydroxylated monoclinic ZrO₂(-111), with 2.3 terminal OH, 2.3 bridging OH and 2.3 H₂O per nm²: M(NMe₂)₄ binds at O–H and loses NMe₂ as HNMe₂", "what_changes": "the central atom M", "here": "Hf"}, {"series": "on hydroxylated monoclinic ZrO₂(-111), with 2.3 terminal OH, 2.3 bridging OH and 2.3 H₂O per nm²: HfL₄ binds at O–H and loses L as HL", "what_changes": "the ligand L", "here": "NMe₂"}], "method": {"slab": "The slab was cut from the bulk crystal, with 3 trilayers, of which the lowest is held. Water was partly split on it, at places that were sought with the learned potential PET-MAD and ranked in r²SCAN+rVV10. Its back has the same ending, which is held too. The cell has r²SCAN+rVV10's own lattice constants. For this record DFT relaxed all but the 54 held atoms of the slab's 144 (Zr₃₆H₂₄O₈₄), in a periodic cell of 11.97 by 12.18 Å at 114° (1.33 nm²) that is 30 Å high. Any DFT that went into making the slab beforehand, as for its lattice constants, was done in our DFT code, another plane-wave PAW code.", "dft": "Plane-wave PAW DFT in VASP 6.6.1, with a cutoff of 500 eV, the Γ point alone, Gaussian smearing of 0.01 eV and a dipole correction. Each gas is one molecule in a box, at the same cutoff. The PAW datasets are VASP's C_GW_new, H_GW, Hf_sv_GW, N_GW_new, O_GW_new and Zr_sv_GW, whose projectors are applied in real space on slabs. Structures were converged on r²SCAN+rVV10's own forces, to 0.03 eV/Å unless a doubt says otherwise, by our optimiser, in which a learned potential only chooses the next point, or for some of this step's minima by a preconditioned L-BFGS on DFT's forces alone. Each energy is then a single point from a fresh start, with its total moment held at a whole number. Where a closed shell on a slab had orbitals that polarise easily, or a narrow gap, a start with opposed moments was tried too, and a triplet if that won, if the gap was narrow or, in r²SCAN+rVV10, if one atom had filled and empty levels close together. A molecule with a small gap was tried at other total moments. Other methods began from r²SCAN+rVV10's moments, and on a slab kept an open shell's total. The lowest state is given, and that search can miss a lower one. The values in HSE06-D3(BJ), rev-vdW-DF2 and RPBE are such single points on r²SCAN+rVV10's structures, and not those methods' own minima or saddles. RPBE has no dispersion term, so can put a state that dispersion binds, as it does a large adsorbed molecule, far too high. Short launches in RPBE start each run, seed its spins, and print the charges of r²SCAN+rVV10's orbitals, which they then hold still. Their energies and forces, of which VASP can warn, aren't used.", "search": "Paths were searched with the potential PET-MAD (PET-MAD-S 1.6, learned from r²SCAN without spin), with D3(BJ) added. From 30 choices of reacting atoms it relaxed 336 poses with the bonds half made, tried to climb from 48 of them to saddles, and drove the bonds from 30 other starts, and found 49 paths, repeats included. The choices were of these sorts: at an OH₂ bonded to one Zr, with that group's own hydrogen; at an OH bonded to one Zr, with that group's own hydrogen; at an OH bonded to two Zr, with that group's own hydrogen; at an OH₂ bonded to one Zr, with the proton of a neighbour, an OH bonded to one Zr; at an OH bonded to two Zr, with the proton of a neighbour, an OH bonded to one Zr; at an OH bonded to one Zr, with the proton of a neighbour, an OH₂ bonded to one Zr; at an OH bonded to one Zr, with the proton of a neighbour, an OH bonded to two Zr; at an OH bonded to one Zr, with that group's own hydrogen, from a start that also touches an OH₂ bonded to one Zr; and 4 more. A second learned potential made 190 further searches for saddles and relaxed 200 poses of the adsorbed gas. 5 of the lowest paths were then tried in DFT. The record gives one that runs downhill from the gas if there is one, and otherwise the lowest, preferring those without side reactions. Each saddle has a negative curvature in DFT, and was followed down on both sides. A lower path, or another reaction altogether, may exist. Any barrier between the gas and the path's start wasn't searched for in DFT.", "zero_point_terms": "They are harmonic, from the vibrations of 20 atoms at and around the reacting bonds, with all the others held. Each is for r²SCAN+rVV10's own states, and needn't suit a method whose value is between others. None is given for a value whose free molecule isn't wholly among those atoms. DFT's are from central differences of 0.03 Å, which soften the turning of an X–H, so that a free H₂'s or HF's reads up to about 200i cm⁻¹. "}, "known_errors": ["This sort of step missed our check against measurements. Against 4 measured apparent activation energies, of silanes with silica's OH and of water with Al–CH₃, with zero-point terms added, r²SCAN+rVV10 was off by 0.27 eV on average (31% of their mean size), and too low in 2. On the same structures the error was 0.26 eV (30%) in HSE06-D3(BJ), 0.28 eV (33%) in rev-vdW-DF2, 0.48 eV (56%) in RPBE. Of 5 differences over 0.3 eV between those cases, r²SCAN+rVV10 had the right sign in 3, and was off by 0.45 eV (55%) on average. One reference was measured in supercritical CO₂, and one is our slope through two measured rates. No barrier of a metal precursor, or on a nitride, was checked. As a rough test of energies, one molecule's ligand exchanges in r²SCAN+rVV10 released this share of a whole cycle's measured heat, which includes the film's condensation: 72% for Al₂O₃. These checks, and any counts of repeated searches, are from calculations in our DFT code, another code. On our DFT code's structures for 81 cases, VASP's barriers and energies differed from that code's by a mean 0.016 eV in r²SCAN+rVV10 (1.4% of their mean size), by 0.009 eV or less in HSE06-D3(BJ) and RPBE (under 1%), and by 0.031 eV in rev-vdW-DF2 (3%). In the 38 quickest of 64 cases that were repeated whole, r²SCAN+rVV10's values differed by a median 0.013 eV (1%). But three of those searches ended with another path or site, and had values up to fourfold, or 1.5 eV, apart.", "In 97 random steps of this kind, searched with one potential, a second search with twice the tries found a path more than 0.1 eV lower, or one with no barrier, in 16, where barriers averaged 0.9 eV. Three slower ones hadn't ended, and neither search can find a mechanism that wasn't among its routes.", "In our DFT code, a finer k-mesh moved barriers and reaction energies by under 0.01 eV on average (under 1%), and by 0.17 eV at most.", "Energies are electronic ones, extrapolated to no smearing, with no zero-point, thermal or entropy terms and no spin–orbit coupling. They hold for this slab and coverage, and the slab's size wasn't varied for this case."], "doubts": ["Some of these results are doubtful; see the notes after them."], "reacting_bonds": {"site_and_mechanism": "at an OH₂ bonded to one Zr, with the proton of a neighbour, an OH bonded to one Zr", "bonds_to_form": ["H144–N147", "Hf145–O135"], "bonds_to_break": ["O130–H144"], "bonds_free_to_break_or_stay": ["Hf145–N147"]}, "outcome": "One saddle was found on the path. The path's largest rise is from the path's end to the products apart.", "values": [{"quantity": "barrier"}, {"quantity": "saddle's energy from the gas", "definition": "The energy of the saddle less that of the reactants apart. It's negative where the saddle lies below the gas's level.", "eV": {"r²SCAN+rVV10": -1.31, "HSE06-D3(BJ)": -1.37, "rev-vdW-DF2": -1.02, "RPBE": 0.97}, "agreement": "The slab's 3 methods with dispersion agree on the sign, and span 0.35 eV, or 27% of r²SCAN+rVV10's value. RPBE, without dispersion, has the opposite sign to r²SCAN+rVV10."}, {"quantity": "reverse barrier"}, {"quantity": "largest rise", "definition": "Each method's own largest rise from one state to a later one, between the reactants and the products, among the states that it calculated. In r²SCAN+rVV10 it's from the path's end to the products apart.", "eV": {"r²SCAN+rVV10": 1.12, "HSE06-D3(BJ)": 0.99, "rev-vdW-DF2": 1.0, "RPBE": 0.97}, "agreement": "The slab's 3 methods with dispersion span 0.13 eV, or 12% of r²SCAN+rVV10's value.", "zero_point_term_to_add_eV": {"r²SCAN+rVV10": -0.1}}, {"quantity": "adsorption energy", "definition": "The energy of the path's start less that of the reactants apart. It's negative where the gas binds. The value includes a change of the surface's own, in which O135–H136 parted. Only places near the reacting sites were searched.", "eV": null}, {"quantity": "reaction energy", "definition": "The energy of the products apart less that of the reactants apart. It's negative where the step releases energy. The surface after was relaxed from this path's end, and may not be in its lowest form.", "eV": {"r²SCAN+rVV10": -0.94, "HSE06-D3(BJ)": -1.11, "rev-vdW-DF2": -0.75, "RPBE": 0.18}, "agreement": "The slab's 3 methods with dispersion agree on the sign, and span 0.36 eV, or 38% of r²SCAN+rVV10's value. RPBE, without dispersion, has the opposite sign to r²SCAN+rVV10."}, {"quantity": "reaction energy to the lowest product found", "definition": "The same equation's energy, to the lowest product of a separate search over sites and conformers, which a learned potential proposed and DFT relaxed. No path to that product was calculated. This case's series take this value. Its route or site, before it relaxed: at an OH₂ bonded to one Zr, with that group's own hydrogen. In it O135 is bonded to H136, Hf145 and Zr114; Hf145 is bonded to O135, N174, N165, O120, N156 and O126.", "eV": {"r²SCAN+rVV10": -3.01, "HSE06-D3(BJ)": -3.14, "rev-vdW-DF2": -2.56, "RPBE": -0.38}, "agreement": "The slab's 3 methods with dispersion agree on the sign, and span 0.58 eV, or 19% of r²SCAN+rVV10's value. RPBE, without dispersion, has the same sign as r²SCAN+rVV10."}, {"quantity": "reaction energy before anything leaves", "definition": "The energy of the path's end less that of the reactants apart.", "eV": {"r²SCAN+rVV10": -2.06, "HSE06-D3(BJ)": -2.1, "rev-vdW-DF2": -1.76, "RPBE": 0.16}, "agreement": "The slab's 3 methods with dispersion agree on the sign, and span 0.34 eV, or 17% of r²SCAN+rVV10's value. RPBE, without dispersion, has the opposite sign to r²SCAN+rVV10."}, {"quantity": "desorption energy of what leaves", "definition": "The energy of the products apart less that of the path's end. It includes the surface's relaxation afterwards, and no barrier to it was searched for.", "eV": {"r²SCAN+rVV10": 1.12, "HSE06-D3(BJ)": 0.99, "rev-vdW-DF2": 1.0, "RPBE": 0.02}, "agreement": "The slab's 3 methods with dispersion agree on the sign, and span 0.13 eV, or 12% of r²SCAN+rVV10's value.", "zero_point_term_to_add_eV": {"r²SCAN+rVV10": -0.1}}], "notes": ["HSE06-D3(BJ)'s exact exchange is on VASP's coarser grid (PRECFOCK = Fast). "], "states": {"about": "All of these are r²SCAN+rVV10's, unless a key names another method. An atom's number is its place in the cell, and a bonded neighbour is any atom within about 1.3 times the sum of the covalent radii, which at a saddle can be a mere contact. Energies count from the surface before the step, with any arriving gas far away. An imaginary wavenumber is from DFT's curvature along a direction that the optimiser's model gave, so its size is roughly a lower limit. Stiff vibrations are the harmonic ones above 1300 cm⁻¹, of the atoms around the reacting bonds alone. A slab's gap and edges are those of the whole thin slab at its k-points, surface states and underside included, so they aren't the material's own. Where a molecule has no bound empty level, its LUMO is a state of its box. The dipole is the whole cell's, and is positive where its positive end is on top. Bader's charges are from VASP's smooth valence density, in basins that critic2 found, and in tests lay up to 0.23 e from those of our DFT code (about 6% of Si's, and 10% of H's). ", "in_order": [{"state": "the surface before the step", "is": "a minimum", "lengths_Å": {"O130–H144": 0.96}, "stiff_vibrations_per_cm": [1656, 2915, 3721, 3795], "bonded_neighbours_Å": {"O130": "H144 0.96, Zr103 2.11", "O135": "H141 0.97, H136 1.01, Zr114 2.32", "H144": "O130 0.96"}, "bader_charges_e": {"O130": -1.31, "O135": -1.34, "H144": 0.61}, "gap_eV": {"r²SCAN+rVV10": 4.48, "HSE06-D3(BJ)": 5.58}, "band_edges_from_the_vacuum_eV": {"r²SCAN+rVV10": {"highest_filled": -6.65, "lowest_empty": -2.17}, "HSE06-D3(BJ)": {"highest_filled": -7.37, "lowest_empty": -1.79}}, "dipole_e_Å": -0.01}, {"state": "the arriving gas", "is": "a molecule of HfC₈H₂₄N₄", "lengths_Å": {"Hf145–N147": 2.04}, "bonded_neighbours_Å": {"Hf145": "N156 2.03, N174 2.03, N165 2.04, N147 2.04", "N147": "C148 1.45, C146 1.45, Hf145 2.04"}, "bader_charges_e": {"Hf145": 2.32, "N147": -1.31}, "homo_lumo_gap_eV": {"r²SCAN+rVV10": 4.39, "HSE06-D3(BJ)": 4.76}}, {"state": "the path's start", "is": "a minimum", "energy_eV": -1.4, "lengths_Å": {"H144–N147": 2.82, "Hf145–O135": 2.26, "O130–H144": 0.97, "Hf145–N147": 2.09}, "bonded_neighbours_Å": {"O130": "H144 0.97, H136 1.01, Zr103 2.29", "O135": "H141 0.97, Zr114 2.23, Hf145 2.26", "H144": "O130 0.97", "Hf145": "N156 2.06, N165 2.06, N147 2.09, N174 2.12, O135 2.26", "N147": "C148 1.44, C146 1.45, Hf145 2.09"}, "bader_charges_e": {"O130": -1.33, "O135": -1.36, "H144": 0.64, "Hf145": 2.42, "N147": -1.3, "sum over the atoms from the gas": 0.03}, "gap_eV": {"r²SCAN+rVV10": 2.11, "HSE06-D3(BJ)": 3.03}, "dipole_e_Å": -0.2, "other_bonds_since_the_reactants": "O130–H136 formed, and O135–H136 parted"}, {"state": "the saddle", "is": "a saddle", "energy_eV": -1.31, "lengths_Å": {"H144–N147": 1.97, "Hf145–O135": 2.23, "O130–H144": 0.99, "Hf145–N147": 2.15}, "angles_deg": {"O130–H144–N147": 141, "Hf145–N147–H144": 111, "N147–Hf145–O135": 81}, "bonded_neighbours_Å": {"O130": "H144 0.99, H136 1.00, Zr103 2.31", "O135": "H141 0.97, Zr114 2.20, Hf145 2.23", "H144": "O130 0.99", "Hf145": "N156 2.05, N165 2.06, N174 2.10, N147 2.15, O135 2.23", "N147": "C148 1.46, C146 1.46, Hf145 2.15"}, "bader_charges_e": {"O130": -1.36, "O135": -1.35, "H144": 0.66, "Hf145": 2.41, "N147": -1.29}, "gap_eV": {"r²SCAN+rVV10": 2.2, "HSE06-D3(BJ)": 3.14}, "dipole_e_Å": -0.15, "other_bonds_since_the_reactants": "O130–H136 formed, and O135–H136 parted"}, {"state": "the path's end", "is": "a minimum", "energy_eV": -2.06, "lengths_Å": {"H144–N147": 1.04, "Hf145–O135": 2.13, "O130–H144": 1.82, "Hf145–N147": 2.34}, "bonded_neighbours_Å": {"O130": "H136 0.97, Zr103 2.10", "O135": "H141 0.97, Hf145 2.13, Zr114 2.26", "H144": "N147 1.04", "Hf145": "N156 2.02, N174 2.06, N165 2.08, N147 2.34, O135 2.13", "N147": "H144 1.04, C146 1.47, C148 1.48, Hf145 2.34"}, "bader_charges_e": {"O130": -1.31, "O135": -1.37, "H144": 0.51, "Hf145": 2.41, "N147": -1.25}, "gap_eV": {"r²SCAN+rVV10": 3.02, "HSE06-D3(BJ)": 3.99}, "dipole_e_Å": 0.43, "other_bonds_since_the_reactants": "O130–H136 formed, and O135–H136 parted"}, {"state": "the surface after the step", "is": "a minimum", "lengths_Å": {"Hf145–O135": 2.01}, "stiff_vibrations_per_cm": [3607, 3737], "bonded_neighbours_Å": {"O130": "H136 0.97, Zr103 2.04", "O135": "H141 0.97, Hf145 2.01, Zr114 2.32", "Hf145": "N156 2.01, N165 2.02, N174 2.04, O135 2.01, C157 2.86"}, "bader_charges_e": {"O130": -1.29, "O135": -1.35, "Hf145": 2.37}, "gap_eV": {"r²SCAN+rVV10": 3.49, "HSE06-D3(BJ)": 4.48}, "band_edges_from_the_vacuum_eV": {"r²SCAN+rVV10": {"highest_filled": -4.99, "lowest_empty": -1.5}, "HSE06-D3(BJ)": {"highest_filled": -5.61, "lowest_empty": -1.13}}, "dipole_e_Å": 0.49, "other_bonds_since_the_reactants": "O130–H136 formed, and O135–H136 parted"}, {"state": "the leaving gas", "is": "a molecule of C₂H₇N", "lengths_Å": {"H144–N147": 1.01}, "bonded_neighbours_Å": {"H144": "N147 1.01", "N147": "H144 1.01, C146 1.45, C148 1.45"}, "bader_charges_e": {"H144": 0.4, "N147": -1.14}, "homo_lumo_gap_eV": {"r²SCAN+rVV10": 5.13, "HSE06-D3(BJ)": 5.61}}]}, "structures": {"about": "Positions in Å of the reacting groups and the atoms that hold them, with the vacuum along +z. The slab is periodic in its plane, so two bonded atoms may be printed a cell apart. The minima and saddles are r²SCAN+rVV10's."}, "notes_on_the_results": {"doubts": ["By the path's start, O135–H136 parted too. The equation doesn't show that, and the energies include it.", "Another proposed path, which might be lower, came to nothing in DFT. It reacted in another way first.", "One of the potential's lowest adsorbed complexes reacted as DFT relaxed it, by this step or another, so there may be a way with no barrier, or a deeper well before the saddle.", "This path's product lies 2.1 eV above the lowest that was found in r²SCAN+rVV10, so the rise to it is this path's alone, and the step's may be far lower."]}, "run_times": ["search for the step's paths with the learned potential PET-MAD and D3(BJ), 2 runs (181 atoms): 8,394 to 10,903 s each on 16 vCPUs (AMD EPYC, Intel Xeon).", "first guesses at the step's saddles with the learned potential PET-MAD and D3(BJ), 2 runs (181 atoms): 1,121 to 1,227 s each on 16 vCPUs (AMD EPYC).", "searches for saddles and their ends with a learned potential, and not DFT, 6 runs (181 atoms): 46 to 445 s each on one shared H100.", "turning groups about their bonds, with no energies, 2 runs: 3 to 5 s each on 4 vCPUs (AMD EPYC, Intel Xeon).", "relaxations with a learned potential, and not DFT, 3 runs (171 to 181 atoms): 44 to 92 s each on one shared H100.", "checks of the proposed structures with the learned potential PET-MAD and D3(BJ), 3 runs (181 atoms): 61 to 932 s each on 8 vCPUs (AMD EPYC, Intel Xeon).", "r²SCAN+rVV10 relaxation in VASP, with the learned potential PET-MAD choosing the steps, 13 runs (144 to 181 atoms): 733 to 3,192 s each on 32 vCPUs (AMD EPYC, Intel Xeon).", "r²SCAN+rVV10 single point in VASP, after a rough start in RPBE, 17 runs (144 to 181 atoms): 459 to 738 s each on 32 vCPUs (AMD EPYC, Intel Xeon).", "r²SCAN+rVV10 relaxation of a molecule in VASP, with the learned potential PET-MAD choosing the steps, 6 runs (10 to 37 atoms): 104 to 5,368 s each on 8 vCPUs (AMD EPYC, Intel Xeon).", "r²SCAN+rVV10 single point of a molecule in VASP, after a rough start in RPBE, 5 runs (10 to 37 atoms): 130 to 331 s each on 8 vCPUs (AMD EPYC).", "r²SCAN+rVV10 search for saddles and their ends in VASP, with the learned potential PET-MAD choosing the steps, 2 runs (181 atoms): 29,217 to 86,633 s each on 32 vCPUs (AMD EPYC).", "search for the lowest product with the learned potential PET-MAD and D3(BJ) (181 atoms): 760 s on 16 vCPUs (Intel Xeon).", "relaxations with the learned potential PET-MAD and D3(BJ) (171 atoms): 223 s on 16 vCPUs (AMD EPYC).", "rev-vdW-DF2 single point in VASP, after a rough start in RPBE, 8 runs (144 to 181 atoms): 415 to 991 s each on 16 vCPUs (AMD EPYC, Intel Xeon).", "RPBE single point in VASP, after a rough start in RPBE, 8 runs (144 to 181 atoms): 369 to 789 s each on 16 vCPUs (AMD EPYC, Intel Xeon).", "HSE06-D3(BJ) single point in VASP, after a rough start in RPBE, 8 runs (144 to 181 atoms): 1,233 to 3,467 s each on 32 vCPUs (AMD EPYC, Intel Xeon).", "rev-vdW-DF2 single point of a molecule in VASP, after a rough start in RPBE, 3 runs (10 to 37 atoms): 47 to 6,854 s each on 8 vCPUs (AMD EPYC, Intel Xeon).", "RPBE single point of a molecule in VASP, after a rough start in RPBE, 3 runs (10 to 37 atoms): 26 to 2,808 s each on 8 vCPUs (AMD EPYC, Intel Xeon).", "HSE06-D3(BJ) single point of a molecule in VASP, after a rough start in RPBE, 3 runs (10 to 37 atoms): 47 to 246 s each on 8 vCPUs (AMD EPYC).", "r²SCAN+rVV10 force constants by finite differences in VASP, 8 runs (144 to 181 atoms): 6,183 to 23,187 s each on 32 vCPUs (AMD EPYC, Intel Xeon).", "r²SCAN+rVV10 force constants by finite differences in VASP, 4 runs (10 to 37 atoms): 1,650 to 13,194 s each on 8 vCPUs (AMD EPYC, Intel Xeon).", "r²SCAN+rVV10 relaxation in VASP, by a preconditioned L-BFGS (171 atoms): 10,128 s on 32 vCPUs (AMD EPYC).", "r²SCAN+rVV10 relaxation of a molecule in VASP, by a preconditioned L-BFGS (10 atoms): 234 s on 8 vCPUs (AMD EPYC)."]}